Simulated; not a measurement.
{"formula": "In2CrVO6", "space_group": "R3", "property": "magnetic ground state among collinear orders", "method": {"name": "r²SCAN+U (U = 1 eV on Cr and 1 eV on V)", "program": "dft", "known_error": "On oxides and halides with a U in our tests, it told rightly whether a magnet has a net moment or is an antiferromagnet in 158 of 184, missed measured ordered moments by 0.3 μB on average, and gave an order to 10 of 11 that really have none. Its competing phases and elements may have used one too. Put on one zero, their energies agreed within 0.13 meV per atom in nine of ten, but about one magnetic run in fifty ended in another state."}, "notes": ["The moments are spins alone, and a site's is that within a sphere whose radius is about 0.4 of its atom's shortest bond.", "In our tests on oxides, the gap in r²SCAN with a U missed measured ones by 0.5 eV on average, and was about as often too wide as too narrow."], "caution": "Some of these results are doubtful; see the notes after them.", "values": {"magnetic_order": "ferromagnetic", "kind_of_order_is_decided_in_this_method": false, "net_moment_μB_per_formula_unit": 5.0, "magnetisation_T": 0.52, "site_moments_μB": {"Cr": 2.48, "V": 1.55}, "list_of_orders": [{"order": "parallel spins", "energy_meV_per_magnetic_atom": 0}, {"order": "spins opposed in all of the Cr–V pairs at 3.81 Å and none at 3.85 Å", "energy_meV_per_magnetic_atom": 0.3}, {"order": "spins opposed in 1/6 of the Cr–V pairs at 3.81 Å and 1/6 at 3.85 Å", "energy_meV_per_magnetic_atom": 1.4}, {"order": "spins opposed in 1/3 of the Cr–V pairs at 3.81 Å and 1/3 at 3.85 Å", "energy_meV_per_magnetic_atom": 2.5}, {"order": "Cr opposed to V (spins opposed in all of the Cr–V pairs at 3.81 Å and all at 3.85 Å)", "energy_meV_per_magnetic_atom": 11.0}]}, "structure": {"cell": {"a": 5.28, "c": 13.884}, "sites": [["In", "3a", 0, 0, 0], ["In", "3a", 0, 0, 0.499], ["Cr", "3a", 0, 0, 0.7122], ["V", "3a", 0, 0, 0.2145], ["O", "9b", 0.0534, 0.7042, 0.7842], ["O", "9b", 0.0547, 0.3533, 0.2852]], "relaxed_in": "r²SCAN+U (U = 1 eV on Cr and 1 eV on V)", "starting_structure": "a calculated one from the Alexandria database"}, "ground_state": {"method": "r²SCAN+U", "program": "dft", "energy_above_hull_meV_per_atom": 46}, "notes_on_the_results": {"notes": ["By their coarse meshes of k-points, the list's energies can be several meV off.", "The magnetic order is undecided, since the lowest states are too close to rank with confidence. One of them has opposed spins and no net moment, and the values are for another. The pairs that O bridges at over 140° are Cr–O–V at 3.81 Å (141°) and 3.85 Å (142°).", "This is the lowest state found from ten collinear starts. The list's distances and energies, per Cr or V atom, are from rougher runs with fewer k-points, on the structure relaxed from parallel spins. With the full k-points, and relaxed only where that promised a gain, the best other state lies 0.3 meV per Cr or V atom higher. The gap depends on the order: in r²SCAN+U and on the same k-points, another state, with opposed spins and no net moment, has a gap that is 0.05 eV wider. In the rougher runs, an opposed order at +2.5 meV per Cr or V atom has a gap in r²SCAN+U that is 0.11 eV wider than parallel spins'. The list leaves out further states, from +3.1 up.", "The electrons with a U may settle in several states, and this is the lowest that a search found in this cell."]}}